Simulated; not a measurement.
{"formula": "Sc3CuIn2", "space_group": "P4/mmm", "property": "plasma frequency and Fermi velocity", "method": {"name": "r²SCAN", "program": "The DFT code and BoltzTraP2 26.3.1", "known_error": "In our tests on 28 metals, its plasma frequencies missed the measured ones by 13% in the median and were mostly too high, most of all in the magnets Fe and FeSn, at 1.7 and 2.6 times the measured."}, "notes": ["BoltzTraP2 interpolated the bands from 240 irreducible k-points. The sums over the Fermi surface are at 300 K, without spin–orbit coupling. The plasma frequency is Drude's, unscreened. All electrons are taken to have one mean free path λ, which isn't calculated. Correlations that make electrons heavier are left out.", "These are the figures of the magnetic order that is given, and can change much with that order.", "The remaining notes are on the crystal's structure and ground state.", "r²SCAN can give a metal moments that are too large, or that the real one lacks, and can choose the wrong order."], "structure": {"cell": {"a": 3.292, "c": 11.38}, "sites": [["Sc", "1a", 0, 0, 0], ["Sc", "2g", 0, 0, 0.363], ["Cu", "1d", 0.5, 0.5, 0.5], ["In", "2h", 0.5, 0.5, 0.1822]], "relaxed_in": "r²SCAN", "starting_structure": "a calculated one from the Alexandria database"}, "values": {"plasma_frequency_eV": 3.4, "rms_fermi_velocity_1e5_m_per_s": 4.23, "resistivity_times_mean_free_path_1e-16_ohm_m2": 19.1, "lowest_plasma_frequency_eV": 1.65, "highest_plasma_frequency_eV": 3.99, "resistivity_times_mean_free_path_along_best_axis_1e-16_ohm_m2": 14.0, "resistivity_times_mean_free_path_along_worst_axis_1e-16_ohm_m2": 73.6}, "ground_state": {"method": "r²SCAN", "program": "dft", "energy_above_hull_meV_per_atom": 22, "magnetic_order": "antiferromagnetic"}, "notes_on_the_results": {"notes": ["The plasma frequency is 3.99 eV in the ab plane and 1.65 along c, with a root mean square of 3.40. On their own k-mesh, these sums have 0.51 states per eV and atom at the Fermi level.", "The resistivity times λ is 14.0 × 10⁻¹⁶ Ω m² in the ab plane and 73.6 along c, with a harmonic mean of 19.1."]}, "run_times": {"this_property": ["r²SCAN single point with band energies, 5 runs (12 atoms, 484 k-points, spin-polarised): from 22 s (bands at 49 k-points) to 46 s (bands at 320 k-points) on 16 vCPUs (AMD EPYC), summing to 3.0 min.", "BoltzTraP2, band interpolation and Boltzmann transport, 3 runs (12 atoms, 20 bands): from 8 s (100 irreducible k-points) to 9 s (240 irreducible k-points) on 4 vCPUs (AMD EPYC), summing to 26 s.", "Together these used 49 vCPU-minutes."]}}